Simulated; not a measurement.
{"formula": "Ca3MgZn", "space_group": "Cmcm", "property": "orbital make-up of the electronic states", "method": {"name": "r²SCAN, with Löwdin's projections of the states", "program": "our DFT code", "known_error": "In our tests on 61 crystals, our DFT code and VASP agreed within 0.05 eV on a centre and 1 point on a share nine times in ten, but another choice of orbitals often changes a share by 10 to 60% of itself, and typically moves a centre by 0.1 eV, or by 0.3 for an early metal's d and 0.7 for a metal's p."}, "notes": ["Our DFT code projects the states on free atoms' orbitals, made orthogonal by Löwdin's method, and our own script averages over energy, so counts and shares are approximate.", "A shell's centre is the mean energy of the middle 80% of its filled states, over all its element's atoms, and its marks are the means around their 10% and 90% points. Its count includes its share of the bonds, so a formally empty shell has one too.", "In our tests against measurement (in arXiv:1505.05245 and arXiv:2007.11150), r²SCAN put the d states of Zn and Cd 1.6 to 3.2 eV too high.", "Energies are from the Fermi level, and states are counted down to −17 eV. A shell may have gaps between its marks, so its centre is a mean and needn't be a level. Weight in a distant band can pull a mark far out, and the centre too.", "Densities of states are of both spins, and are converged to about 5%, except beside narrow peaks and in dips. Those at the Fermi level are averaged over about 0.1 eV, so beside a steep edge they take in its tail.", "The empty d shell of Ca is projected on for the shares, and not for the counts.", "The d shell of Ca is wide enough to take in part of the neighbours' states, so its weight at the Fermi level can be too high."], "caution": "Some of these results are doubtful; see the notes after them.", "structure": {"cell": {"a": 5.397, "b": 21.077, "c": 5.392}, "sites": [["Ca", "4c", 0, 0.0691, 0.25], ["Ca", "4c", 0, 0.2497, 0.25], ["Ca", "4c", 0, 0.4295, 0.25], ["Mg", "4c", 0, 0.8408, 0.25], ["Zn", "4c", 0, 0.66, 0.25]], "relaxed_in": "r²SCAN", "starting_structure": "a calculated one from the Alexandria database"}, "values": {"filled_shells": {"Zn 3d": {"electrons_per_atom": 10.0, "centre_eV": -6.99, "lower_mark_eV": -7.0, "upper_mark_eV": -6.9}}, "states_at_the_fermi_level_per_eV_per_atom": 0.8, "mean_states_per_eV_per_atom_in_ranges_from_the_fermi_level": {"−1.5 to 0 eV": 0.63, "−0.3 to 0 eV": 0.88, "0 to 0.3 eV": 0.7, "0 to 1.5 eV": 0.76}, "shares_at_the_fermi_level_percent": {"Ca 3d": 60, "the rest": 40}, "states_at_the_fermi_level_per_eV_per_atom_of_its_element": {"Ca 3d": 0.8, "Zn 3d": 0.004}}, "ground_state": {"method": "r²SCAN", "program": "our DFT code", "energy_above_hull_meV_per_atom": 51, "magnetic_order": "none"}, "notes_on_the_results": {"notes": ["Within 1.5 eV of the Fermi level the density of states, per eV and atom and averaged over about 0.1 eV, is highest (1.09) at +1.30 eV. Within 1.5 eV of the Fermi level it is lowest (0.39) at the lower end of that range.", "The rest of the states lies in shells that aren't named, such as most elements' outer s, or in no orbital, as between the atoms. At the Fermi level it is so large that the named shells are a poor description. Most metals' empty p shells aren't projected on, so their neighbours' counts and shares take in part of that weight."]}, "run_times": {"this_property": ["Our DFT code, r²SCAN single point with density of states, 2 runs (10 atoms, 7×7×7 k-mesh, 2,028-point k-mesh for the density of states): 34 to 36 s each on 16 vCPUs (AMD EPYC).", "Of these, the runs added for the analysis of the shells (methods run: r²SCAN) used 9.6 vCPU-minutes.", "Of these, the runs added for the analysis of the Fermi level (methods run: r²SCAN) used 9.1 vCPU-minutes.", "A calculation may also rest on runs that weren't added for it."]}}